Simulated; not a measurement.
{"formula": "TaNb5W2", "space_group": "I4/mmm", "property": "plasma frequency and Fermi velocity", "method": {"name": "r²SCAN", "program": "The DFT code and BoltzTraP2 26.3.1", "known_error": "In our tests on 28 metals, its plasma frequencies missed the measured ones by 13% in the median and were mostly too high, most of all in the magnets Fe and FeSn, at 1.7 and 2.6 times the measured."}, "notes": ["BoltzTraP2 interpolated the bands from 2326 irreducible k-points. The sums over the Fermi surface are at 300 K, without spin–orbit coupling. The plasma frequency is Drude's, unscreened. All electrons are taken to have one mean free path λ, which isn't calculated. Correlations that make electrons heavier are left out."], "structure": {"cell": {"a": 4.604, "c": 13.138}, "sites": [["Ta", "2a", 0, 0, 0], ["Nb", "2b", 0, 0, 0.5], ["Nb", "8g", 0, 0.5, 0.129], ["W", "4e", 0, 0, 0.2488]], "relaxed_in": "r²SCAN", "starting_structure": "a calculated one from the Alexandria database"}, "values": {"plasma_frequency_eV": 7.54, "rms_fermi_velocity_1e5_m_per_s": 5.95, "resistivity_times_mean_free_path_1e-16_ohm_m2": 5.63, "lowest_plasma_frequency_eV": 6.88, "highest_plasma_frequency_eV": 7.85, "resistivity_times_mean_free_path_along_best_axis_1e-16_ohm_m2": 5.12, "resistivity_times_mean_free_path_along_worst_axis_1e-16_ohm_m2": 7.0}, "ground_state": {"method": "r²SCAN", "program": "dft", "energy_above_hull_meV_per_atom": 31, "magnetic_order": "none"}, "notes_on_the_results": {"notes": ["The plasma frequency is 7.85 eV in the ab plane and 6.88 along c, with a root mean square of 7.54. On their own k-mesh, these sums have 1.07 states per eV and atom at the Fermi level.", "The resistivity times λ is 5.12 × 10⁻¹⁶ Ω m² in the ab plane and 7.00 along c, with a harmonic mean of 5.63."]}, "run_times": {"this_property": ["r²SCAN single point with band energies, 2 runs (8 atoms, 288 k-points): 11 s (bands at 60 k-points) and 15 s (bands at 153 k-points) on 4 vCPUs (AMD EPYC).", "r²SCAN single point with band energies, 8 runs (8 atoms, 288 k-points): from 8 s (bands at 338 k-points) to 18 s (bands at 851 k-points) on 16 vCPUs (AMD EPYC), summing to 92 s.", "BoltzTraP2, band interpolation and Boltzmann transport, 5 runs (8 atoms, 9 bands): from 15 s (60 irreducible k-points) to 49 s (2,326 irreducible k-points) on 4 vCPUs (Intel Xeon), summing to 2.3 min.", "Together these used 35 vCPU-minutes."]}}